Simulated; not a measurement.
{"formula": "Li2AgIrF8", "space_group": "Cmmm", "property": "Mössbauer parameters", "of": {"nucleus": "193Ir"}, "method": {"name": "r²SCAN", "program": "dft", "known_error": "These runs use the DFT code's usual PAW data, as the ground state did."}, "notes": ["The hyperfine field rests on the calculated magnetic order, leaves out its orbital and dipolar parts, which can be as large, and isn't given as a value. It has hardly been tested at this nucleus, and may be several times off.", "Spin–orbit coupling is left out, which can move the gradients at and beside Ir. In our tests it moved some heavy elements' by next to nothing, and Bi's in Bi₂Se₃ by over half.", "The gradients are those of the magnetic state, whose order, uneven filling of the orbitals or slight distortion can give a site a gradient or an asymmetry that the structure's symmetry forbids.", "The gradient at Ir depends on how its open d shell is filled, which spin–orbit coupling, left out here, can change. In our tests on four salts of Fe with nearly degenerate d orbitals, the splittings were mostly 1.6 to 3 times too large.", "The remaining notes are on the crystal's structure and ground state.", "The magnetic orders were compared without spin–orbit coupling, which is strong on Ir, and can change which is lowest.", "r²SCAN can choose the wrong magnetic order, or give one to a crystal that really has none."], "caution": "The crystal's structure or ground state is in some doubt; see the notes after the results.", "values": {"sites": {"Ir": {"isomer_shift_mm_per_s": -1.51, "quadrupole_splitting_mm_per_s": -6.12, "Vzz_1e21_V_per_m2": -36.1, "asymmetry": 0.8, "Vzz_axis": "along c", "contact_hyperfine_field_T": null}}}, "structure": {"cell": {"a": 6.483, "b": 6.563, "c": 6.818}, "sites": [["Li", "4k", 0, 0, 0.2238], ["Ag", "2b", 0.5, 0, 0], ["Ir", "2c", 0.5, 0, 0.5], ["F", "4i", 0, 0.1885, 0], ["F", "4j", 0, 0.2084, 0.5], ["F", "8o", 0.2995, 0, 0.2878]], "relaxed_in": "r²SCAN", "starting_structure": "a calculated one from the Alexandria database"}, "ground_state": {"method": "r²SCAN", "program": "dft", "energy_above_hull_meV_per_atom": 26, "magnetic_order": "antiferromagnetic"}, "notes_on_the_results": {"notes": ["The parameters are for atoms at rest. Velocities are for the γ ray of 73 keV. The splitting has the sign of eQVzz, for the ground level's tabulated quadrupole moment Q of +751 mb (Stone, IAEA, INDC(NDS)-0833, 2021).", "At Ir the calculation gives a contact hyperfine field of size 45.6 T.", "By Löwdin's projections in the DFT code, Ir's d orbitals hold 6.66 electrons, and dxy + dx²−y² − (dxz + dyz)/2 − dz² is −0.42, with z along the axis of Vzz. These counts move charge from anions to cations, so they compare only between sites with like neighbours, and to about 0.03 electron. A positive imbalance makes Vzz more positive, but uneven p orbitals, which aren't counted, often outweigh it.", "The isomer shift is against Ir metal, from the density at the nucleus by a straight line that is fitted to the measured shifts of 7 sites. So few sites make the known error itself unsure, and five of them are complex ions, which we calculated in salts of our own choice.", "The remaining notes are on the crystal's structure and ground state.", "Without a U, the gap in r²SCAN of a compound with moments on an open d shell can be several times too narrow.", "We don't give the band gap with spin–orbit coupling, which is in doubt."]}, "run_times": {"this_property": ["r²SCAN single point with electric field gradients (24 atoms, 320 k-points, spin-polarised): 35 s on 16 vCPUs (Intel Xeon).", "r²SCAN single point (24 atoms, 320 k-points, spin-polarised): 31 s on 16 vCPUs (AMD EPYC).", "Together these used 18 vCPU-minutes."]}}